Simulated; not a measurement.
{"formula": "Ge", "space_group": "Fd-3m", "property": "a dopant's or impurity's charge states, levels and formation energy", "of": {"defect": "As on Ge's site"}, "series": ["Guests on Ge's site in Ge (Fd-3m)", "As on Ge's site in different crystals"], "results": {"r²SCAN": {"method": {"name": "r²SCAN supercell at one k-point, searched from several starting structures in PBEsol, corrected for its size, and set against HSE06's band edges, with the energies of the states that are stable or nearly so from a larger supercell of 128 atoms at four k-points", "program": "VASP 6.6.1 for the supercells and the alignment of the band edges, and our DFT code for the host's permittivities, gap in HSE06 and competing phases, with our own scripts for the search, the relaxations and the size correction", "known_error": "As it's run here, 16 levels of single donors were 0.12 eV from measured ones on average, or 39% of their mean depth. It gave no value for 4 more, which may be the harder ones. For impurities of all sorts it missed our pass mark in Ge, since it lacked over a fifth of the levels and it often mistook the change from one guest to another: 29 levels were 24% of the gap off on average, and mostly too high. The tests of the method as it's run here weren't blind: the calculation, and our rules for which values count, were refined after results on those cases had been seen, though nothing was fitted to them. With earlier builds and no larger supercell, a blind test missed our pass mark on 20 donors, whose depths were 0.15 eV from measured ones on average (75% of the mean depth). Formation energies were checked only for 8 interstitial 3d metals in Si, and were 0.43 eV (16%) from measured ones on average, and mostly too low.", "formation_energies": "They are VASP's, all shifted by under 0.01 eV, which is our DFT code's difference from it on single points at a charge of +1, each with its own elements. That is because VASP's PAW files here are lighter."}, "values": {"host_band_gap_in_HSE06_eV": 0.76, "stable_charges": [1, 0], "transition_levels": [{"charges": "+1/0", "rests_on": "a hydrogen-like model with r²SCAN's band mass", "above_valence_band_eV": 0.76, "below_conduction_band_eV": 0.0, "kind": "shallow donor"}], "formation_energy_with_fermi_level_at_valence_band_top_eV": {"+1": 0.18, "0": 0.94}, "formation_energy_with_fermi_level_in_mid_gap_eV": 0.56, "growth_for_these_energies": {"favours_the_defect": "most", "chemical_potentials_from_elements_at_0_K_eV": {"As": -0.12, "Ge": 0.0}, "in_equilibrium_with": ["solid GeAs from the Materials Project"]}}, "bader_charges": {"method": "Bader's partition of r²SCAN's density in our DFT code, on VASP's structures and spins, in units of e. They are usually much smaller than formal charges.", "by_the_cell's_charge": {"+1": {"guest": -0.43, "atom_that_it_replaces": 0.0, "nearest_neighbours": [{"element": "Ge", "count": 4, "mean_charge": 0.13, "in_the_perfect_crystal": 0.0}]}}}, "second_code": {"method": "Our DFT code repeated the stable states in r²SCAN as single points on VASP's structures and spins, with its own PAW files and its own energies of the elements. It then searched each for a lower electronic state, with the spin free and the atoms held. The structures, the band edges, any change in a larger supercell and any hydrogen-like estimate are taken from the first calculation, so those aren't checked.", "formation_energy_from_the_elements_in_mid_gap": {"VASP_eV": 0.44, "dft_eV": 0.44, "difference_as_percent": 0.0}, "search_by_charge": {"+1": "It found no state more than 0.05 eV lower."}}}, "HSE06": {"method": {"name": "HSE06 supercell at one k-point, with the atoms relaxed from where r²SCAN left them after a search in PBEsol, and corrected for its size, with r²SCAN's changes of energy in a larger supercell of 128 atoms at four k-points", "program": "Our DFT code, after the semilocal runs in VASP 6.6.1, with our own scripts for the search, the relaxations and the size correction", "known_error": "As it's run here, 19 levels of single donors were 0.10 eV from measured ones on average, or 32% of their mean depth. It gave no value for 1 more, which may be the harder ones. For impurities of all sorts it missed our pass mark in Ge, since it lacked over a fifth of the levels and it often mistook the change from one guest to another: 30 levels were 24% of the gap off on average, and mostly too high. The tests of the method as it's run here weren't blind: the calculation, and our rules for which values count, were refined after results on those cases had been seen, though nothing was fitted to them. With an earlier build of VASP, no larger supercell and the atoms held, a blind test missed our pass mark on 20 donors, whose depths were 0.13 eV from measured ones on average (59% of the mean depth)."}, "values": {"host_band_gap_eV": 0.76, "stable_charges": [1, 0], "transition_levels": [{"charges": "+1/0", "rests_on": "a hydrogen-like model with r²SCAN's band mass", "above_valence_band_eV": 0.76, "below_conduction_band_eV": 0.0, "kind": "shallow donor"}]}}, "DD-RSH-CAM": {"method": {"name": "DD-RSH-CAM supercell at one k-point, with the atoms relaxed from where r²SCAN left them after a search in PBEsol, and corrected for its size, with r²SCAN's changes of energy in a larger supercell of 128 atoms at four k-points", "program": "Our DFT code, after the semilocal runs in VASP 6.6.1, with our own scripts for the search, the relaxations and the size correction", "known_error": "As it's run here, 20 levels of single donors were 0.15 eV from measured ones on average, or 50% of their mean depth, and mostly too deep. For impurities of all sorts it missed our pass mark in Ge, since it lacked over a fifth of the levels and it often mistook the change from one guest to another: 30 levels were 23% of the gap off on average, and mostly too high. The tests of the method as it's run here weren't blind: the calculation, and our rules for which values count, were refined after results on those cases had been seen, though nothing was fitted to them. With an earlier build of VASP, no larger supercell and the atoms held, a blind test missed our pass mark on 17 donors, whose depths were 0.19 eV from measured ones on average (79% of the mean depth)."}, "values": {"host_band_gap_eV": 0.71, "stable_charges": [1, 0], "transition_levels": [{"charges": "+1/0", "rests_on": "a hydrogen-like model with r²SCAN's band mass", "above_valence_band_eV": 0.71, "below_conduction_band_eV": 0.0, "kind": "shallow donor"}]}}}, "formation_energy_from_the_elements_in_mid_gap": {"about": "The guest comes from its element at 0 K, and any atom that it replaces returns to its own, so no compound limits their chemical potentials. The Fermi level is in the middle of HSE06's gap, and each method has its own lowest charge there. The elements have r²SCAN's structures and magnetic orders in each method, but for weak moments and moves worth under 0.05 eV, and any change that r²SCAN found in a larger supercell is added in each. Unless it's noted otherwise, the r²SCAN and rev-vdW-DF2 values are VASP's, shifted by our DFT code's difference from it on single points in r²SCAN. The HSE06 value comes from the same code and supercells as its levels, with no dispersion forces. The rev-vdW-DF2 value comes from single points in VASP on r²SCAN's structures and spins, at each charge within 0.5 eV of the lowest in r²SCAN. HSE06's and rev-vdW-DF2's formation energies haven't been checked against measurements.", "r²SCAN": {"program": "VASP, shifted towards our DFT code", "charge": 1, "energy_eV": 0.44}, "HSE06": {"program": "our DFT code", "charge": 1, "energy_eV": 0.4, "by_charge_with_fermi_level_at_valence_band_top_eV": {"+1": 0.02}}, "rev-vdW-DF2": {"program": "VASP, shifted towards our DFT code", "charge": 1, "energy_eV": 0.41}, "agreement": {"on_the_sign": "they agree", "spread_eV": 0.04, "spread_as_percent_of_the_mean_size": 10}}, "explaining_quantities": {"about": "These are for the first supercell, and the charges that came out stable, except those whose energy is only an estimate. Each functional relaxes from the last one's structure, and stops once it's predicted to gain under 8 meV more (16 in r²SCAN, after its first step), so distances may be a few hundredths of an Å off its own minimum, or still the last one's. One k-point can split bonds that should be equal, by as much as 6% for a soft centre in a narrow gap, and so a splitting of that size doesn't show a real distortion. A guest's move off its site may be false too. Orbitals are Kohn–Sham ones at the supercell's one k-point, which misses the band edges, and count from that functional's own valence-band top with no correction for the cell's charge, so they aren't transition levels. The nearest atoms needn't all be bonded.", "host_band_edges_on_r²SCAN's_structure_with_the_mean_potentials_aligned": {"r²SCAN": {"valence_band_top_eV": 0.0, "conduction_band_bottom_eV": 0.39}, "HSE06": {"valence_band_top_eV": -0.14, "conduction_band_bottom_eV": 0.62}}, "host_static_permittivity_in_r²SCAN_principal_values": [17.6, 17.6, 17.6], "r²SCAN": {"moments_and_shares": "within VASP's atomic spheres", "nearest_atoms_of_the_replaced_atom_Å": {"Ge": [2.45, 2.45, 2.46, 2.46]}, "by_charge": {"+1": {"no_atom_moved_in_this_functional": true, "nearest_atoms_Å": {"Ge": [2.5, 2.5, 2.51, 2.51]}, "guest_off_its_site_Å": 0.03, "largest_move_of_a_host_atom_Å": 0.07, "the_cell's_moment_μB": 0, "highest_filled_orbital": {"eV": -0.29, "percent_on_the_guest": 1}, "lowest_empty_orbital": {"eV": 0.81, "percent_on_the_guest": 12}}}}, "HSE06": {"moments_and_shares": "Hirshfeld's and Voronoi's, in our DFT code", "nearest_atoms_of_the_replaced_atom_Å": {"Ge": [2.45, 2.45, 2.46, 2.46]}, "by_charge": {"+1": {"no_atom_moved_in_this_functional": true, "nearest_atoms_Å": {"Ge": [2.5, 2.5, 2.51, 2.51]}, "guest_off_its_site_Å": 0.03, "largest_move_of_a_host_atom_Å": 0.07, "the_cell's_moment_μB": 0, "highest_filled_orbital": {"eV": -0.37, "percent_on_the_guest": 1}, "lowest_empty_orbital": {"eV": 1.19, "percent_on_the_guest": 10}}}}, "DD-RSH-CAM": {"moments_and_shares": "Hirshfeld's and Voronoi's, in our DFT code", "nearest_atoms_of_the_replaced_atom_Å": {"Ge": [2.45, 2.45, 2.46, 2.46]}, "by_charge": {"+1": {"no_atom_moved_in_this_functional": true, "nearest_atoms_Å": {"Ge": [2.5, 2.5, 2.51, 2.51]}, "guest_off_its_site_Å": 0.03, "largest_move_of_a_host_atom_Å": 0.07, "the_cell's_moment_μB": 0, "highest_filled_orbital": {"eV": -0.33, "percent_on_the_guest": 1}, "lowest_empty_orbital": {"eV": 1.08, "percent_on_the_guest": 10}}}}}, "structure": {"host": {"relaxed_in": "r²SCAN", "relaxed_by": "our DFT code", "origin_choice": 2, "cell": {"a": 5.676}, "sites": [["Ge", "8a", 0.125, 0.125, 0.125]], "starting_structure": "a measured one from the Crystallography Open Database"}, "defect_in_r²SCAN": {"supercell_vectors_Å": [[8.515, -8.515, 0.0], [8.515, 0.0, 8.515], [0.0, -8.515, 8.515]], "the_16_nearest_atoms_from_the_guest_by_charge_Å": {"+1": [["Ge", -1.45, 1.43, 1.46], ["Ge", 1.43, -1.44, 1.46], ["Ge", -1.46, -1.46, -1.43], ["Ge", 1.46, 1.46, -1.44], ["Ge", -0.03, 2.84, -2.83], ["Ge", 2.85, -0.03, -2.83], ["Ge", 0.01, -2.85, -2.82], ["Ge", -2.85, 0.01, -2.83], ["Ge", -2.85, 2.83, 0.01], ["Ge", 2.84, -2.85, 0.01], ["Ge", 2.85, 2.85, 0.06], ["Ge", 0.02, 2.84, 2.87], ["Ge", 2.84, 0.02, 2.87], ["Ge", -2.86, -2.86, 0.06], ["Ge", -0.03, -2.85, 2.87], ["Ge", -2.85, -0.04, 2.87]]}}}, "notes": {"on all the methods": ["Charges from +1 to −1 were calculated, in a supercell of 54 atoms whose images lie 12.0 Å apart. There, at one mean-value k-point, away from Γ, VASP relaxed 22 defect structures with PBEsol, and then, with r²SCAN, the best at each charge that the defect held. A relaxation stops, often at its first step in the second functional, once it is predicted to gain under 4 meV more in the first or 8 meV in the second (16 after its first step), and that gain is counted. One that runs out of steps may have up to 50 meV left. The size correction (after Kumagai and Oba) uses a static permittivity of 17.6. Across a direct gap of only 0.35 eV that permittivity may be too large, and so the correction too small. Of the structures in PBEsol, 8 began from random distortions, at charges of +1 and 0. Where PBEsol left other forms near the best there, the lowest few were relaxed in r²SCAN too. Next, two in PBEsol began from the best structure of a nearby charge. Of the forms from PBEsol, the best with the guest on its site was also relaxed in r²SCAN, however high it lay, at −1. That stage found no clearly lower state that is counted.", "At a charge of +1, it has 4 Ge at 2.51 Å, where Ge had 4 Ge at 2.46 Å.", "With so narrow a gap in r²SCAN the bands are far from parabolic, so the band mass is rough, and so is a shallow level's depth.", "Only the nearest neighbours are listed, so longer bonds may be left out.", "Every value leaves out spin–orbit coupling, which in r²SCAN narrows the host's gap by 0.09 eV (26%).", "The host was relaxed with its symmetry kept. On a coarser k-mesh that both codes took, VASP's gap with the supercell's PAW files differs from our DFT code's in HSE06 by −0.033 eV (−4.3%), and in DD-RSH-CAM by −0.028 eV (−4.0%).", "DD-RSH-CAM's share of exact exchange comes from the electronic permittivity in r²SCAN, and wasn't made self-consistent. Fitted to the screening in the random-phase approximation on r²SCAN's bands, its inverse range is 1.20 Å⁻¹.", "On r²SCAN's lattice Ge's conduction-band bottom lies at Γ in r²SCAN, and in HSE06 the valleys at Γ and L are level to within 0.01 eV. A shallow donor's estimate takes the mass at Γ, which is much lighter, so it is too shallow.", "The search can still miss a lower structure. In 91 settled defects of a random sample, twelve further random starting structures at each charge that they held lowered the least energy at some Fermi level by over 0.1 eV in 11, in r²SCAN's first supercell. The median of those falls was 0.4 eV (17% of the gap), and the largest 1.9 eV. Counting unstable charges too, 27 of 424 states fell by over 0.1 eV. This record's values include no such further random structures.", "To scale any error here, 0.1 eV is 13% of this crystal's gap in HSE06. The tests and other runs of ours that the methods' notes cite mostly used earlier builds of the programs."], "on r²SCAN": ["Aligned by the mean electrostatic potential, HSE06's valence-band top lies 0.14 eV below r²SCAN's, and its conduction-band bottom 0.23 eV above r²SCAN's, whose gap is 0.39 eV with the supercell's settings. Unless it is said below, a deep level stays put while those edges move, so its depth changes by that edge's shift.", "With r²SCAN, VASP also relaxed the states that are stable or nearly so in a larger supercell, of 128 atoms whose images lie 16.1 Å apart, and corrected them likewise. That changed their energies by −0.01 eV at +1. In that cell they and the perfect crystal were last relaxed with four k-points in place of one, which by itself changed their energies by up to 0.01 eV. One more state was run in that cell, but at a charge of −1, a carrier that was held in the first cell didn't stay localised there by our test, which can be too strict, so its energy is less sure. One more state was run in that cell, but at a charge of 0 in a form that isn't r²SCAN's stable one, a carrier that was held in the first cell didn't stay localised there by our test, which can be too strict, so its energy is less sure. The results include those changes, while the structures are the first cell's. Any other charge takes the change of the nearest one that was repeated. Counting from the valence-band top, the first cell alone gave (+1/0) shallow, under 0.01 eV from the conduction-band bottom by a hydrogen-like model.", "The level (+1/0) is shallow: no deeper state of its electron was found by a search that began in PBEsol, and a hydrogen-like model with a calculated band mass of 0.047 free-electron masses binds it by under 0.01 eV. No negative state was found to be stable in the gap (though the crossing (+1/−1) lies only 0.30 eV inside the conduction band).", "At a charge of −1 it or the atoms near it can rearrange, but the best such structure that was found misses being stable by 0.59 eV where it comes nearest: it has 4 Ge at 2.45 to 2.90 Å, where Ge had 4 Ge at 2.46 Å, and lies 0.9 Å off the site.", "The chemical potentials rest on energies at 0 K in r²SCAN, by our DFT code, of the elements, the host and any competing phases, each relaxed within its symmetry and searched for lower magnetic states in small cells. Those phases were picked from lists of known and predicted crystals by earlier calculations and learned potentials' estimates, so one may have been missed. Unmeasured cells that seem to be only the host with a little of the guest weren't counted."], "on HSE06": ["Our DFT code then relaxed the perfect cell and three of the defect's structures in HSE06, on the same lattice. The perfect cell's atoms hardly moved. The valence-band top is the perfect cell's highest level, moved by HSE06's step from its k-point to the true top, and the gap of 0.8 eV is HSE06's by our DFT code.", "At each structure's end our DFT code searched for a lower electronic state, with the net spin free. The atoms were held in that search, so it can miss a state that is lower only once they have moved. For the states that count it found none more than 0.03 eV lower.", "With r²SCAN, VASP also relaxed the states that are stable or nearly so in a larger supercell, of 128 atoms whose images lie 16.1 Å apart, and corrected them likewise. That changed their energies by −0.01 eV at +1. In that cell they and the perfect crystal were last relaxed with four k-points in place of one, which by itself changed their energies by up to 0.01 eV. One more state was run in that cell, but at a charge of −1, a carrier that was held in the first cell didn't stay localised there by our test, which can be too strict, so its energy is less sure. One more state was run in that cell, but at a charge of 0 in a form that isn't r²SCAN's stable one, a carrier that was held in the first cell didn't stay localised there by our test, which can be too strict, so its energy is less sure. HSE06 wasn't run in that cell, and its energies at those charges are given the same changes. Any other charge takes the change of the nearest one that was repeated.", "As the Fermi level rises through the gap, the defect's charge goes from +1 to 0. (+1/0) is shallow: no deeper state of its electron was found, and a hydrogen-like model with a calculated band mass of 0.047 free-electron masses binds it by under 0.01 eV. No negative state was found to be stable in the gap (though the crossing (+1/−1) lies only 0.37 eV inside the conduction band).", "Counting from the valence-band top, the study from r²SCAN's energies, in the same gap, has (+1/0) shallow, under 0.01 eV from the conduction-band bottom by a hydrogen-like model.", "At a charge of −1 it can rearrange, but the best such structure that was found misses being stable by 0.74 eV where it comes nearest: it has 4 Ge at 2.44 to 2.86 Å, where Ge had 4 Ge at 2.46 Å, and lies 0.9 Å off the site.", "The defect's own relaxation in HSE06 gained 0.00 eV at +1, 0.01 eV at 0 and 0.01 eV at −1.", "A shallow level's depth isn't the hybrid's own, since the model takes the mass and permittivity that the study in r²SCAN used."], "on DD-RSH-CAM": ["Our DFT code then relaxed the perfect cell and three of the defect's structures in DD-RSH-CAM, on the same lattice. The perfect cell's atoms hardly moved. The valence-band top is the perfect cell's highest level, moved by DD-RSH-CAM's step from its k-point to the true top, and the gap of 0.7 eV is DD-RSH-CAM's by our DFT code. DD-RSH-CAM's share of exact exchange falls from 100% at short range to 6% at long range, which is the inverse of the crystal's electronic permittivity, and is half way between at 0.4 Å.", "At each structure's end our DFT code searched for a lower electronic state, with the net spin free. The atoms were held in that search, so it can miss a state that is lower only once they have moved. For the states that count it found none more than 0.03 eV lower.", "With r²SCAN, VASP also relaxed the states that are stable or nearly so in a larger supercell, of 128 atoms whose images lie 16.1 Å apart, and corrected them likewise. That changed their energies by −0.01 eV at +1. In that cell they and the perfect crystal were last relaxed with four k-points in place of one, which by itself changed their energies by up to 0.01 eV. One more state was run in that cell, but at a charge of −1, a carrier that was held in the first cell didn't stay localised there by our test, which can be too strict, so its energy is less sure. One more state was run in that cell, but at a charge of 0 in a form that isn't r²SCAN's stable one, a carrier that was held in the first cell didn't stay localised there by our test, which can be too strict, so its energy is less sure. DD-RSH-CAM wasn't run in that cell, and its energies at those charges are given the same changes. Any other charge takes the change of the nearest one that was repeated.", "As the Fermi level rises through the gap, the defect's charge goes from +1 to 0. (+1/0) is shallow: no deeper state of its electron was found, and a hydrogen-like model with a calculated band mass of 0.047 free-electron masses binds it by under 0.01 eV. No negative state was found to be stable in the gap (though the crossing (+1/−1) lies only 0.32 eV inside the conduction band).", "Counting from the valence-band top, the study from r²SCAN's energies, in HSE06's gap of 0.8 eV, has (+1/0) shallow, under 0.01 eV from the conduction-band bottom by a hydrogen-like model.", "At a charge of −1 it can rearrange, but the best such structure that was found misses being stable by 0.64 eV where it comes nearest: it has 4 Ge at 2.44 to 2.86 Å, where Ge had 4 Ge at 2.46 Å, and lies 0.9 Å off the site.", "The defect's own relaxation in DD-RSH-CAM gained 0.00 eV at +1, 0.01 eV at 0 and 0.02 eV at −1.", "A shallow level's depth isn't the hybrid's own, since the model takes the mass and permittivity that the study in r²SCAN used."]}, "run_times": ["HSE06 single point, with a search for lower states, in our DFT code (54 atoms): 136 s on 8 vCPUs (AMD EPYC).", "HSE06 relaxation, with a search for lower states, in our DFT code (54 atoms): 59 s on 8 vCPUs (AMD EPYC).", "HSE06 band edges of the host in our DFT code (2 atoms): 6 s on 16 vCPUs (AMD EPYC).", "HSE06 relaxation, with a search for lower states, in our DFT code, 2 runs (54 atoms): 14 to 20 s each on one H200.", "HSE06 relaxation, with a search for lower states, in our DFT code (54 atoms): 13 s on one H100.", "DD-RSH-CAM single point, with a search for lower states, in our DFT code (54 atoms): 165 s on 8 vCPUs (AMD EPYC).", "DD-RSH-CAM relaxation, with a search for lower states, in our DFT code (54 atoms): 87 s on 8 vCPUs (AMD EPYC).", "DD-RSH-CAM band edges of the host in our DFT code (2 atoms): 5 s on 16 vCPUs (AMD EPYC).", "DD-RSH-CAM relaxation, with a search for lower states, in our DFT code, 2 runs (54 atoms): 18 to 28 s each on one H200.", "DD-RSH-CAM relaxation, with a search for lower states, in our DFT code (54 atoms): 25 s on one H100.", "HSE06 single point of a reference in our DFT code, 2 runs (2 atoms): 16 to 28 s each on 8 vCPUs (AMD EPYC).", "r²SCAN single point, with a search for lower states, in our DFT code, 2 runs (54 atoms): 49 to 55 s each on 8 vCPUs (AMD EPYC).", "r²SCAN single point of a reference in our DFT code, 2 runs (2 atoms): 4 to 5 s each on 8 vCPUs (AMD EPYC)."]}